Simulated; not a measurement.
{"formula": "BaMg3Pd", "space_group": "Pm-3m", "property": "electric field gradients and quadrupole couplings", "method": {"name": "r²SCAN", "program": "dft", "known_error": "In our tests on 74 crystals, none a known magnet or with a U, 83 quadrupole couplings lay typically 10% from the measured ones, but small ones can be far off, and in four salts with nearly degenerate d orbitals Fe's Mössbauer splittings were mostly 1.6 to 3 times too large."}, "notes": ["The gradients are for atoms at rest. Vzz is the tensor's principal value of largest size. A coupling is the size of eQVzz/h, for the isotope's tabulated quadrupole moment Q (Stone, IAEA, INDC(NDS)-0833, 2021).", "The gradients are those of the magnetic state, whose order, uneven filling of the orbitals or slight distortion can give a site a gradient or an asymmetry that the structure's symmetry forbids. Where it makes a site's atoms differ, the largest is given. An NQR line leaves out the hyperfine field of that order, which would split it.", "The remaining notes are on the crystal's structure and ground state.", "r²SCAN can give a metal moments that are too large, or that the real one lacks, and can choose the wrong order."], "values": {"sites": {"Ba": {"Vzz_1e21_V_per_m2": 0.0}, "Mg": {"Vzz_1e21_V_per_m2": -3.11, "asymmetry": 0.0, "Vzz_axis": "along ⟨100⟩ (towards a neighbouring Pd)", "isotope": "25Mg", "quadrupole_coupling_size_MHz": 14.9, "highest_NQR_line_MHz": 4.48}, "Pd": {"Vzz_1e21_V_per_m2": 0.0}}}, "structure": {"cell": {"a": 5.17}, "sites": [["Ba", "1a", 0, 0, 0], ["Mg", "3c", 0, 0.5, 0.5], ["Pd", "1b", 0.5, 0.5, 0.5]], "relaxed_in": "r²SCAN", "starting_structure": "a calculated one from the Alexandria database"}, "ground_state": {"method": "r²SCAN", "program": "dft", "energy_above_hull_meV_per_atom": 30, "magnetic_order": "ferromagnetic"}, "notes_on_the_results": {"notes": ["Among the atoms of Mg, Vzz lies along 3 different directions."]}, "run_times": {"this_property": ["r²SCAN single point with electric field gradients, 2 runs (5 atoms, spin-polarised): 33 s (1,372 k-points) and 56 s (2,916 k-points) on 4 vCPUs (AMD EPYC)."]}}